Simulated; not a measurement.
{"film": "amorphous Ga₂O₃", "defect": "a doubly ionised oxygen vacancy", "series": "Oxygen vacancies in whole cells of amorphous In–Ga–Zn oxides, from film to film", "method": "Plane-wave PAW DFT in our DFT code, at the one k-point (¼, ¼, ¼) and at the film's own fixed lattice. r²SCAN found the structures, with the middle of a smooth cutoff at 330 eV in the searches and then at 540 eV. HSE06, DD-PBE0 and HISS are single points at those structures, at 510 eV. DD-PBE0 has 1/ε∞ = 0.307 of exact exchange, by the film's calculated ε∞, and HISS is a double range-separated hybrid. An even number of electrons was relaxed without spin, and then tested for a lower magnetic state in r²SCAN, but not in the hybrids. \"HSE06, relaxed\" has each structure converged again in HSE06. The search alone was at the k-point (½, ½, ½). A site is named by the metals about its O in the perfect film. A vacancy's site is the O's place that is left over when all O are matched to those by the least movement. The vacancy was relaxed at every O, and again with each near O halfway into it. Further starts came from a learned potential, which relaxed nine hard shakes at every O, and annealed the 16 lowest sites for 16 ps at up to 900 K. The neutral vacancy was relaxed at every O and about the lowest ionised forms, with metals drawn together, but had no anneal of its own, which may raise the level. A neutral form counts only if it keeps its electrons, though one that gives them to the conduction band may lie lower. A minimum or a hop wasn't kept if its atoms that move over 0.5 Å (16 or more, for a neutral form) form a chain across the cell, and so join their own images. A glass can relax for good when it's disturbed. So at low or limiting minima the defect was undone and the film relaxed, and any gain of over 0.05 eV was added back there, and at each minimum that is nearer to that film than to the first. That test can miss a gain, so a low site may still owe some of its depth to one. It can also find a gain that a form hadn't taken, which puts that form too high. A vacancy's O was put back in its own place and in other holes, 24 of them for the lowest sites. A minimum's chain across the cell was counted from the first film. But once the search had ended, up to two refused minima of charge +2 were tested further, if they lay over 0.05 eV under the lowest and had no chain as counted from a film that had relaxed for good. Each was kept if it stayed that low after more tests for a gain, and also after allowing for its change against plain vacancies in a cell four times as large. A gain that those tests found was also added back at any kept minimum that is nearer to its film than to every earlier one. The table's energies are r²SCAN single points at 540 eV on the search's structures. An O's lowest minimum may also be one that the search for hops came upon, and the low sites were searched hardest. The cell's lowest were relaxed again at 540 eV. A linear fit of ours, of the hybrids' energies to interatomic distances, then picked any further minima of charge +2 that a hybrid might put under the lowest, and up to three of those were converged too. One was passed over if it lay in another relaxed film, or if its own or a neighbour's undoing showed a gain in r²SCAN, or by that fit one of over half its depth in a hybrid. No value is the fit's. A formation energy has the Fermi level at the same method's conduction edge, with the atoms at rest, counts O from ½O₂ and H from ½H₂, and has Kumagai and Oba's correction for a charge's images, as the mean over the cell's converged structures at that charge. The level is the Fermi level at which the lowest forms that were found at the two charges tie, wherever they lie in the cell. It's counted from that edge, so one in the gap is negative. Lengths, charges and harmonic wavenumbers are r²SCAN's. In, Ga and Zn count as bonded to O within 2.65, 2.35 and 2.5 Å, and to H within 2.45, 2.2 and 2.25. A bond to O is broken or made if it passes that by 0.15 Å on both sides.", "film's_making": "The film is modelled by 8 cubic, periodic and stoichiometric cells of 180 atoms, with no surface and no hydrogen of their own. A learned potential cooled each from a melt, at 10 K/ps from 1,900 to 700 K, at no pressure. r²SCAN relaxed the cells to zero pressure, though a cube keeps a shear stress of about 1 GPa, and aged them: it put a vacancy (neutral, and +2) or a proton at each O, or a hydride beside each metal atom, relaxed, undid that and relaxed again, and kept any form that was over 0.04 eV lower with no O–O or metal–metal bond. A wider search can still find lower ones. A sputtered or ALD film isn't made so, and its structure may differ.", "known_errors": "In six cells of different compositions, r²SCAN's search for the ionised vacancy went on with more starts at every O, about 65% more hops and a longer anneal at 1,000 K, which lowered the lowest site in two, by 0.05 and 0.15 eV (2 and 10% of the long-range barrier). None of those cells was of lowered density. A minimum that is nearer to several relaxed films than to the first takes the greatest of their gains, which may be too much. At the search's own sites every method takes r²SCAN's gain, which the lowest has in about a third of the cells. Some of a site's depth in a hybrid may be a gain of the film's that r²SCAN lacks. The remaining tests were of defects at single sites in such films. Forms in five compositions were relaxed again in cells eight times as large, in r²SCAN at the lower cutoff and with no new search. Some bare vacancies then gave their electrons to the band, and fell by 0.4 to 1.5 eV (30% of r²SCAN's gap or more), so the small cell can hold forms that a film wouldn't. They were all three neutral ones whose filled level lay within 0.3 eV of the conduction edge, three of 13 from there to 0.7, and seven of nine at +1 within 0.6, but none of 13 deeper forms. With electrons kept at the defect, 39 levels moved by 0.05 eV (root mean square; 4% of that gap), and 81 formation energies by 0.06, but 20 others, in which more than five atoms move over 0.5 Å, by 0.18 (15%). At the same structures, 16 r²SCAN levels differed in VASP by 0.04 eV, and 40 formation energies by 0.07 (root mean squares; 3 and 5% of the gap). From each method's conduction edge, 29 levels lay on average 0.57 eV higher in r²SCAN than in the RPA with G₀W₀'s edge, and 0.40 higher in HSE06 (19 and 14% of G₀W₀'s gap). DD-PBE0's and HISS's differed from the RPA's by 2 and 5% of it (root mean squares), though their gaps are 17% wider.", "lab_check": "We found no measured thermodynamic level or formation energy of this defect in an amorphous film, so those and their trends with composition are unchecked. In crystalline ZnO, each method makes the vacancy deep, with no stable +1 charge, as is observed. Its filled level's depth there was 32% (1.0 eV) less than its absorption peak's energy in HSE06, which misses our bar of 0.8 eV, and 9 to 11% less in DD-PBE0 and HISS. With no bar set, 53 neutral vacancies' filled levels in amorphous InGaZnO₄ were compared with the mean optical depths of states in two sorts of transistor, which were put down to vacancies only by comparison with DFT. On average HSE06's were 17 and 31% too shallow, DD-PBE0's 36 and 13% too deep, and HISS's within 15%. HSE06's gap of amorphous InGaZnO₄ is 21% under measured ones, and DD-PBE0's and HISS's are 8 to 9% over.", "cell": {"name": "cell 2", "atoms": "Ga72 O108", "side_Å": 12.88, "film's_density_g/cm³": 5.26, "defects_per_cm³": "5e+20"}, "table_in_r²SCAN": {"columns": "the O that was taken out and its metals; after a plain relaxation, the O whose place is vacant, the furthest move of an atom in Å and the energy; and the energy of the lowest minimum that was found with the first O's place vacant. Energies are in eV, over the table's lowest.", "rows": ["72 Ga2 72 1.3 2.90 2.37", "73 Ga3 73 0.6 0.88 0.84", "74 Ga3 74 1.3 2.38 2.37", "75 Ga3 75 1.0 2.82 2.82", "76 Ga2 76 0.7 2.43 2.43", "77 Ga3 73 2.5 1.10 1.61", "78 Ga4 78 0.9 1.12 0.72", "79 Ga3 79 1.0 2.27 1.87", "80 Ga3 73 2.2 0.88 none", "81 Ga3 81 0.5 3.23 3.21", "82 Ga3 101 2.4 0.82 3.10", "83 Ga4 83 0.9 3.20 3.07", "84 Ga3 109 1.5 1.91 3.48", "85 Ga3 85 0.7 1.20 1.06", "86 Ga3 86 1.4 2.85 2.85", "87 Ga3 87 1.0 1.48 1.48", "88 Ga3 88 1.2 2.40 2.00", "89 Ga4 89 1.0 1.07 1.07", "90 Ga3 90 1.2 2.34 2.34", "91 Ga3 91 0.9 1.01 0.73", "92 Ga3 92 0.8 2.92 2.92", "93 Ga4 93 1.3 2.24 2.24", "94 Ga3 94 1.0 3.33 3.33", "95 Ga3 95 1.3 2.35 2.22", "96 Ga3 96 1.1 1.13 0.81", "97 Ga3 97 0.8 3.75 3.75", "98 Ga3 162 2.7 1.52 none", "99 Ga3 99 1.2 2.67 2.67", "100 Ga3 100 0.9 1.58 1.47", "101 Ga4 101 0.7 0.80 0.23", "102 Ga3 102 0.8 2.48 2.44", "103 Ga3 103 1.2 2.22 2.22", "104 Ga3 104 1.0 2.73 1.98", "105 Ga3 105 1.4 2.19 2.13", "106 Ga3 101 2.3 0.85 1.84", "107 Ga3 101 1.8 0.82 2.48", "108 Ga3 108 0.8 1.45 1.33", "109 Ga3 109 1.0 2.34 1.91", "110 Ga4 110 0.6 2.40 2.13", "111 Ga3 111 1.3 2.06 2.06", "112 Ga3 112 1.1 2.88 2.79", "113 Ga3 113 1.0 1.97 1.58", "114 Ga4 114 0.5 2.46 2.08", "115 Ga3 115 0.5 2.05 1.73", "116 Ga3 116 0.7 3.79 3.48", "117 Ga3 117 1.4 1.68 0.94", "118 Ga3 118 1.2 2.25 2.16", "119 Ga4 119 0.9 0.93 0.69", "120 Ga4 120 0.7 1.49 1.49", "121 Ga3 121 0.7 2.39 2.39", "122 Ga3 122 0.8 1.64 1.34", "123 Ga3 123 0.9 3.20 2.86", "124 Ga3 73 2.5 0.88 2.29", "125 Ga3 125 1.4 2.15 1.90", "126 Ga3 126 1.0 2.34 1.67", "127 Ga4 127 0.3 1.54 1.53", "128 Ga3 128 0.7 2.92 2.92", "129 Ga3 129 0.8 3.06 3.06", "130 Ga3 130 0.9 2.23 2.08", "131 Ga3 131 1.4 0.27 0.00", "132 Ga3 132 0.8 2.21 1.91", "133 Ga3 133 0.8 3.46 3.10", "134 Ga3 73 2.6 1.10 1.68", "135 Ga3 135 1.3 3.20 3.20", "136 Ga3 136 0.8 3.25 3.25", "137 Ga3 137 1.5 1.26 1.26", "138 Ga3 138 0.9 2.15 2.15", "139 Ga3 139 0.8 2.01 2.01", "140 Ga4 101 1.7 1.55 1.75", "141 Ga3 96 1.8 2.24 none", "142 Ga3 142 1.0 2.21 2.21", "143 Ga4 143 1.0 1.94 1.94", "144 Ga3 144 0.9 4.87 4.87", "145 Ga3 145 1.3 2.14 2.14", "146 Ga3 119 2.3 0.93 none", "147 Ga3 127 2.4 1.54 2.08", "148 Ga3 148 0.7 4.10 4.10", "149 Ga3 85 2.4 1.20 none", "150 Ga3 152 2.0 0.99 2.08", "151 Ga3 151 0.7 2.31 2.31", "152 Ga3 152 0.8 0.99 0.99", "153 Ga3 119 2.4 0.93 none", "154 Ga3 154 0.7 1.77 1.62", "155 Ga3 155 1.2 2.39 2.27", "156 Ga2 156 1.0 2.62 2.36", "157 Ga3 162 2.2 1.47 3.22", "158 Ga3 158 1.2 3.17 3.16", "159 Ga3 159 0.8 2.48 1.61", "160 Ga3 160 1.0 1.90 1.90", "161 Ga3 161 0.9 3.04 3.04", "162 Ga3 162 0.9 1.47 1.47", "163 Ga3 91 1.7 1.94 none", "164 Ga3 147 1.4 2.08 none", "165 Ga3 165 0.7 1.87 1.87", "166 Ga3 166 1.4 3.29 3.29", "167 Ga3 167 0.7 2.29 2.23", "168 Ga3 168 0.8 4.25 4.25", "169 Ga3 169 0.9 2.83 2.81", "170 Ga3 170 1.1 1.66 0.70", "171 Ga3 171 0.5 4.87 4.20", "172 Ga3 172 0.9 3.17 3.09", "173 Ga3 173 0.8 2.17 1.63", "174 Ga3 78 2.3 1.12 1.65", "175 Ga3 175 0.9 2.97 2.66", "176 Ga3 176 0.8 3.61 3.61", "177 Ga3 177 1.1 3.01 3.01", "178 Ga3 132 1.8 2.15 3.58", "179 Ga3 179 1.5 2.40 2.24"], "after_a_plain_relaxation": {"mean_eV": 2.17, "standard_deviation_eV": 0.91, "mean_by_metals_eV": {"Ga4": "1.73 at 12 sites", "Ga3": "2.22 at 93 sites", "Ga2": "2.65 at 3 sites"}}}, "cell's_gap_eV": {"r²SCAN": 2.5, "HSE06": 3.67, "DD-PBE0": 4.98, "HISS": 4.73, "HSE06, relaxed": 3.7}, "lowest_at_charge_+2": [{"site": "O 131 (Ga3)", "its_metals_in_the_perfect_film_(and_how_many_O_each_has)": "Ga at 1.87 Å (4 O), Ga at 1.88 Å (5 O), Ga at 1.88 Å (4 O)", "film's_change": {"furthest_move": "Ga by 1.31 Å", "move_over_0.5_Å": "8 Ga and 8 O", "bonds_broken": "9 Ga–O", "bonds_made": "9 Ga–O"}, "atoms_within_3.5_Å_xyz": "O 0.77 1.00 0.63; Ga 1.85 -0.03 -0.49; Ga -0.80 1.88 0.01; O 1.04 -1.58 -1.09; O -1.68 -1.00 -1.94; O -2.42 1.45 -0.69; Ga 0.51 1.40 2.56; O -2.17 -0.87 1.87; O -1.22 2.01 1.86; O -0.11 -2.79 1.19; Ga -0.09 -1.75 -2.57; O 2.22 1.13 -1.86; O 0.52 -0.42 3.09; Ga -0.72 -1.75 2.54; O 0.02 2.95 -1.25; Ga 1.29 -3.21 -0.05", "formation_energy_eV": {"r²SCAN": 2.98, "HSE06": 3.37, "DD-PBE0": 4.56, "HISS": 4.53, "HSE06, relaxed": 3.42}}, {"site": "O 101 (Ga4)", "its_metals_in_the_perfect_film_(and_how_many_O_each_has)": "Ga at 1.85 Å (5 O), Ga at 1.98 Å (6 O), Ga at 1.98 Å (6 O), Ga at 2.12 Å (5 O)", "film's_change": {"furthest_move": "Ga by 1.28 Å", "move_over_0.5_Å": "8 Ga and 8 O", "bonds_broken": "11 Ga–O", "bonds_made": "9 Ga–O"}, "atoms_within_3.5_Å_xyz": "O 0.30 -0.80 1.50; Ga 1.22 0.92 0.98; Ga 1.00 -1.87 0.13; O -1.87 -0.44 -0.93; O 2.12 -0.36 -0.12; Ga -1.88 1.04 0.21; O -0.46 1.86 1.22; O 0.28 -1.96 -1.57; Ga -0.72 -0.59 -2.46; O -1.08 2.00 -1.41; Ga -1.30 -1.10 2.33; O 0.89 0.41 -2.77; O 1.93 2.29 -0.20; Ga 2.46 0.02 -1.93; O -2.61 0.09 1.74; Ga 0.46 2.99 -1.11; O -1.91 -2.52 1.24; Ga -2.85 -1.89 -0.28", "formation_energy_eV": {"r²SCAN": 3.22, "HSE06": 3.6, "DD-PBE0": 4.8, "HISS": 4.72, "HSE06, relaxed": 3.65}}], "lowest_at_charge_0,_from_228_starts": [{"site": "O 159 (Ga3)", "trapped_electrons": {"of_the_highest_filled_level": "Ga with 3 O has 22% (and gains 0.63 e), Ga with 3 O has 20% (and gains 0.57 e)", "closest_of_those_metals": "Ga–Ga at 2.38 Å, against 2.91 in the perfect film"}, "film's_change": {"furthest_move": "O by 0.62 Å", "move_over_0.5_Å": "1 O", "bonds_made": "1 Ga–O"}, "atoms_within_3.5_Å_xyz": "Ga 1.57 -0.10 -0.13; Ga -0.02 1.47 0.68; O -0.50 -2.35 0.18; Ga -1.99 -1.51 -0.40; O -2.43 -0.29 0.88; O -1.53 2.18 -0.11; O 2.02 -1.80 -0.61; O 2.18 0.79 -1.72; O -0.11 1.53 2.58; O -2.07 -1.01 -2.19; O 1.29 2.94 0.11; O 3.10 0.48 0.94; O -0.09 2.27 -2.49; Ga 0.85 -3.20 -1.01; Ga 1.58 2.57 -1.73", "formation_energy_eV": {"r²SCAN": 2.95, "HSE06": 2.77, "DD-PBE0": 2.86, "HISS": 3.11, "HSE06, relaxed": 2.77}}, {"site": "O 159 (Ga3)", "trapped_electrons": {"of_the_highest_filled_level": "Ga with 3 O has 22% (and gains 0.64 e), Ga with 3 O has 20% (and gains 0.57 e)", "closest_of_those_metals": "Ga–Ga at 2.38 Å, against 2.91 in the perfect film"}, "film's_change": {"furthest_move": "Ga by 0.33 Å", "bonds_made": "1 Ga–O"}, "atoms_within_3.5_Å_xyz": "Ga 1.59 -0.11 -0.13; Ga -0.01 1.45 0.69; O -0.53 -2.39 0.21; Ga -2.01 -1.53 -0.38; O -2.44 -0.31 0.89; O -1.52 2.13 -0.12; O 2.02 -1.81 -0.62; O 2.18 0.79 -1.72; O -0.10 1.52 2.58; O -2.05 -1.02 -2.17; O 1.28 2.93 0.10; O 3.11 0.48 0.94; O -0.10 2.25 -2.50; Ga 1.57 2.57 -1.73; Ga 0.86 -3.23 -1.00", "formation_energy_eV": {"r²SCAN": 2.95, "HSE06": 2.78, "DD-PBE0": 2.87, "HISS": 3.11, "HSE06, relaxed": 2.78}}], "level_(+2/0)_from_the_conduction_edge_eV": {"r²SCAN": -0.02, "HSE06": -0.3, "DD-PBE0": -0.85, "HISS": -0.71, "HSE06, relaxed": -0.32}, "methods_agree_on_its_sign": true, "notes": ["The defect was undone at 78 minima of charge +2, and the film gained under 0.05 eV at each."], "run_times": ["rough r²SCAN relaxations of a search, in our DFT code, 138 runs (179 atoms): 249 to 1,516 s each on 4 vCPUs (AMD EPYC, Intel Xeon).", "relaxations with a learned potential, and not DFT, 2 runs (179 atoms): 55 to 88 s each on one shared H100.", "anneals by molecular dynamics, and relaxations with a learned potential, and not DFT, 2 runs (179 atoms): 427 to 455 s each on one shared H100.", "r²SCAN single points at the search's sites, with the search for lower states, in our DFT code, 7 runs (179 atoms): 45 to 79 s each on one H200.", "r²SCAN relaxation and single point, in our DFT code, 3 runs (179 to 180 atoms): 160 to 251 s each on 8 vCPUs (AMD EPYC).", "single points in HSE06, DD-PBE0, HISS, with the search for lower states, in our DFT code, 2 runs (179 atoms): 830 to 845 s each on 16 vCPUs (AMD EPYC, Intel Xeon).", "HSE06 relaxation and single point, in our DFT code, 2 runs (179 atoms): 372 to 587 s each on 16 vCPUs (AMD EPYC, Intel Xeon).", "single points in HSE06, DD-PBE0, HISS, with the search for lower states, in our DFT code, 13 runs (179 to 180 atoms): 33 to 41 s each on one H200.", "HSE06 relaxation and single point, in our DFT code, 6 runs (179 to 180 atoms): 18 to 22 s each on one H200.", "rough r²SCAN relaxations of a search, in our DFT code (180 atoms): 33 s on 8 vCPUs (AMD EPYC).", "single points in r²SCAN, HSE06, DD-PBE0, HISS, with the search for lower states, in our DFT code (180 atoms): 117 s on one H200.", "single points in HSE06, with the search for lower states, in our DFT code (180 atoms): 35 s on one H200.", "r²SCAN relaxation and single point, in our DFT code, 5 runs (179 atoms): 10 to 13 s each on one H200.", "the whole cell's rough r²SCAN force constants, by finite differences, in our DFT code, 13 runs (179 atoms): 105 to 136 s each on one H200.", "r²SCAN saddle search and single point, in our DFT code, 7 runs (179 atoms): 11 to 13 s each on one H200.", "HSE06 saddle search and single point, in our DFT code, 7 runs (179 atoms): 21 to 27 s each on one H200.", "the molecule O₂ in each method, in our DFT code (2 atoms): 46 s on one H200.", "r²SCAN saddle search and single point, in our DFT code, 6 runs (179 atoms): 211 to 411 s each on 8 vCPUs (AMD EPYC, Intel Xeon).", "single points in HSE06, DD-PBE0, HISS, with the search for lower states, in our DFT code, 6 runs (179 atoms): 38 to 43 s each on one H100.", "HSE06 saddle search and single point, in our DFT code, 6 runs (179 atoms): 23 to 36 s each on one H100.", "the whole cell's rough r²SCAN force constants, by finite differences, in our DFT code, 6 runs (179 atoms): 116 to 139 s each on one H100."]}